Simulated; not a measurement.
{"formula": "K4Os2OCl10", "space_group": "I4/mmm", "property": "refractive index and optical absorption", "method": {"name": "r²SCAN+rVV10 by independent particles, moved to HSE06's gap, without excitons, local fields, phonons or spin–orbit coupling", "program": "dft", "known_error": "In our tests on 54 crystals with direct gaps over 1.2 eV, it missed the refractive index measured below the gap by 3% on average, while Abbe numbers were about a quarter too high, and absorption near the edge was often only half the measured."}, "notes": ["If p, d or f levels of Os form a band edge, spin–orbit coupling mixes them, which can brighten a weak or forbidden transition, though not one that parity forbids, and can shrink the spread between polarisations.", "The onsets share the error of HSE06's gap. In our tests on 13 compounds of Ru, Rh or Os without moments, to which it gave under 2.3 eV, HSE06's gap was always wider than the measured one, by 0.35 eV on average.", "Coordinates of k are in the reciprocal axes of the conventional cell.", "The remaining notes are on the crystal's structure and ground state.", "With spin–orbit coupling a gap in r²SCAN+rVV10 is usually too narrow, so it needn't be nearer the real one than the gap without."], "caution": "Some of these results are doubtful; see the notes after them.", "structure": {"cell": {"a": 7.061, "c": 16.916}, "sites": [["K", "4c", 0, 0.5, 0], ["K", "4d", 0, 0.5, 0.25], ["Os", "4e", 0, 0, 0.1063], ["O", "2a", 0, 0, 0], ["Cl", "4e", 0, 0, 0.2439], ["Cl", "16m", 0.238, 0.238, 0.114]], "relaxed_in": "r²SCAN+rVV10", "starting_structure": "a guess, made by putting other elements into another crystal's structure, and relaxing or resizing it with learned potentials"}, "values": {"refractive_index_at_long_wavelengths": 2.19, "electronic_permittivity": 5.03, "refractive_index_at_589_nm": 3.59, "refractive_index_at_589_nm_by_polarisation": {"across c": 1.95, "along c": 6.88}, "birefringence_at_long_wavelengths": 1.014, "birefringence_at_589_nm": 4.937, "abbe_number": null, "onset_of_direct_absorption_at_1_per_μm_eV": 2.01, "onset_above_band_gap_eV": 0.28, "onset_of_direct_absorption_at_10_per_μm_eV": 2.07, "direct_absorption_at_589_nm_per_μm": 20, "efficiency_of_an_ideal_solar_cell_0.5_μm_thick_by_direct_absorption_percent": 15.2}, "ground_state": {"method": "r²SCAN+rVV10", "program": "dft", "energy_above_hull_meV_per_atom": 0, "magnetic_order": "none"}, "notes_on_the_results": {"notes": ["Every transition is moved up by 0.83 eV, which makes the least direct gap 1.72 eV, as in HSE06. That is also its band gap.", "The transition across r²SCAN+rVV10's least direct gap, at the zone-boundary point k = (0.5, 0.5, 0), is forbidden or nearly so: its Kane energy 2|p|²/m is under 0.01 eV. No transition at that point up to 3.0 eV higher has a mean Kane energy of 1 eV.", "Some polarisation reaches 1 per μm at 1.90 eV, and at 2.18 eV all of them do, a spread of 0.27 eV. By axis, it is first reached at 2.18 eV across c and 1.90 eV along c.", "Up to 9 eV, the mean ε₂, smoothed by 0.1 eV, has 6 peaks, of which the lowest in energy and the most prominent are 14 at 2.3 eV, 3.7 at 3.5 eV, 3.2 at 6.1 eV and 2.8 at 7.9 eV.", "Light of 589 nm lies above the direct gap, so the index there is the real part of a complex one, which we haven't tested and which can change fast with the wavelength. The mean index doesn't rise from 656 nm to 486, where it is 2.82 and 1.37, so it has no Abbe number.", "The mean indices, the absorption, its onsets and the efficiency are from n and k averaged over the three principal polarisations, whose permittivities are the eigenvalues of the complex tensor. The electronic permittivity is the mean of those eigenvalues in the static limit, and so needn't be the mean index squared. At 589 nm the three polarisations have indices of 1.95, 1.95 and 6.88, and coefficients 4πk/λ of 0.52, 0.52 and 60 per μm. Where the polarisations differ much, a real film or powder can be far from their mean, depending on its grains' size and orientation.", "Sunlight (AM1.5G) offers 21.9 mA/cm² above the band gap of 1.72 eV, of which a film 500 nm thick on a mirror, with no reflection at its front, absorbs 11.8. With only the radiative loss of a perfect absorber with that gap, a film's efficiency would be 15.2%.", "At photon energies where a polarisation has a negative ε₁ and an ε₂ under 0.05, it reflects light and hardly absorbs it, so its k counts as zero in the absorption, the onsets and the efficiency. That holds for a uniform film, and for these smeared lines, which have no far tails. Lines with tails could absorb much of that light, and so could a film of very fine grains, unless all three ε₁ are negative. Counting that k would raise the efficiency from 15.2 to 20.1%.", "Spin–orbit coupling, which is left out, narrows the least direct gap by 0.51 eV, and may move the onsets by as much. A solar cell's efficiency could be far from this one.", "The remaining notes are on the crystal's structure and ground state.", "At its size, the gap in r²SCAN+rVV10 is typically 20 to 40% too narrow, by our tests, and can be under half the real one."]}, "run_times": {"this_property": ["HSE06 single point with band energies (17 atoms, 32 k-points, bands at 3 k-points): 23 s on 16 vCPUs (AMD EPYC).", "r²SCAN+rVV10 single point with independent-particle optics (17 atoms, 75 k-points, 159 bands, k·p interpolation between the k-points): 56 s on 4 vCPUs (AMD EPYC).", "r²SCAN+rVV10 single point with independent-particle optics (17 atoms, 75 k-points, 1 k-point for the optics, 36 empty bands): 33 s on 4 vCPUs (AMD EPYC).", "Together these used 12 vCPU-minutes."]}}